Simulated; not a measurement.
{"formula": "SnIrTe", "space_group": "P2_1/c", "property": "relaxed structure and formation energy", "method": {"name": "r²SCAN", "program": "our DFT code", "known_error": "On compounds other than oxides and halides in our tests, it missed measured formation enthalpies by 0.06 eV per atom and volumes by 1.6% on average. Its competing phases and elements may have used any of our builds. Put on one zero, their energies agreed within 0.13 meV per atom in nine of ten, but about one magnetic run in fifty ended in another state."}, "notes": ["A learned potential took the relaxation's first steps, and DFT finished it. No distortion of lower symmetry was looked for, except any that an order of spins or orbitals brings, so the crystal may be unstable against one.", "The values with spin–orbit coupling rest on a further run, with no atom moved. All the others leave it out. In our tests on six compounds, our DFT code and VASP differed by 0.01 eV per atom on average in the coupling's effect on the formation energy.", "The hull is built from a list of measured and predicted phases of these elements, in the same method. Most of those were relaxed by a learned potential and then loosely by DFT, which in a few left the potential's cell as it was.", "In our tests the cohesive energies of 22 transition metals missed by 0.4 eV per atom on average, and a compound carries its elements' errors in proportion.", "Our list of phases has no other structure of this formula, so none was compared."], "caution": "Some of these results are doubtful; see the notes after them.", "structure": {"cell": {"a": 6.692, "b": 6.634, "c": 6.822, "beta": 115.48}, "sites": [["Sn", "4e", 0.1516, 0.1512, 0.3328], ["Ir", "4e", 0.2343, 0.5025, 0.2126], ["Te", "4e", 0.3449, 0.6271, 0.6254]], "relaxed_in": "r²SCAN", "before_relaxation": {"source": "a calculated one from the Alexandria database", "space_group": "P2_1/c", "cell": {"a": 6.73, "b": 6.676, "c": 6.869, "beta": 115.62}, "sites": [["Sn", "4e", 0.152, 0.1521, 0.3317], ["Ir", "4e", 0.2348, 0.5036, 0.2116], ["Te", "4e", 0.3447, 0.6276, 0.6239]]}}, "values": {"formation_energy_eV_per_atom": -0.401, "energy_above_hull_meV_per_atom": 2, "cohesive_energy_eV_per_atom": 4.62, "band_gap_eV": 0.65, "gap_is_direct": false, "least_direct_gap_eV": 0.92, "density_g_per_cm3": 10.65, "volume_Å3_per_atom": 22.78, "magnetic_order": "none", "formation_energy_with_spin_orbit_eV_per_atom": -0.38, "band_gap_with_spin_orbit_eV": 0.61, "least_direct_gap_with_spin_orbit_eV": 0.9, "dimensions_of_bonding": 3, "is_polar": false, "nearest_neighbours_Å": {"Sn–Ir": 2.61, "Ir–Te": 2.69}, "neighbours": {"Sn": "3 Ir (2 at 2.61 and 1 at 2.66 Å) and 6 Te (1 at 2.94 and 5 at 3.45 to 3.78 Å) [1 more Te at 3.94 Å]", "Ir": "3 Sn (2 at 2.61 and 1 at 2.66 Å), 3 Te (1 at 2.69 and 2 at 2.71 Å) and 1 Ir at 3.23 Å", "Te": "3 Ir (1 at 2.69 and 2 at 2.71 Å) and 6 Sn (1 at 2.94 and 5 at 3.45 to 3.78 Å)"}, "shortest_distances_of_other_pairs_Å": {"Sn–Sn": 3.65}, "lowest_mixture_of_other_formulas": [{"formula": "Sn3Ir2Te3", "space_group": "R-3", "share_of_atoms": 0.889, "formation_energy_eV_per_atom": -0.454, "structure_is_from": "the Materials Project"}, {"formula": "Ir", "share_of_atoms": 0.111}], "energy_above_that_mixture_meV_per_atom": 2}, "notes_on_the_results": {"notes": ["With a gap as narrow as this crystal's, r²SCAN can put the wrong valley lowest, as it does in Ge.", "Through its 6 Te, Sn shares faces with 2 Sn and 1 Ir, edges with 8 Sn and 3 Ir, and corners with 8 Sn (Sn–Te–Sn 122 to 171°) and 9 Ir. Through its 3 Te, Ir shares a face with 1 Sn, edges with 3 Sn and 1 Ir, and corners with 9 Sn and 4 Ir (Ir–Te–Ir 122 to 123°).", "The formation energy is relative to grey Sn, fcc Ir and trigonal Te.", "The relaxed crystal is itself among the listed phases, one from Alexandria.", "No moments survive from a start with parallel spins.", "The band gap is indirect, from the zone-boundary point k = (0.5, 0, 0) to a point near k = (0.19, 0.42, 0.28). The least direct gap lies at the zone-boundary point k = (0.5, 0, 0). Here k is in the reciprocal axes of the conventional cell.", "Without spin–orbit coupling, a narrow gap in r²SCAN of a compound of Sb, Te, Hg or Tl can be too wide as well as too narrow."]}, "run_times": {"relaxation_and_ground_state": ["The learned potential PET-MAD, first guess at the structure, which DFT may not use (12 atoms): 12 s on 4 vCPUs (Intel Xeon).", "Our DFT code, r²SCAN single point, 4 runs (12 atoms): from 12 s (48 k-points) to 18 s (150 k-points) on 4 vCPUs, summing to 58 s.", "Our DFT code, r²SCAN relaxation (12 atoms, 72 k-points, 6 steps): 20 s on 4 vCPUs (AMD EPYC 9R45).", "Our DFT code, r²SCAN single point with band energies, 3 runs (12 atoms, 96 k-points): from 9 s (bands at 15 k-points) to 38 s (bands at 61 k-points) on 4 vCPUs, summing to 71 s.", "Our DFT code, r²SCAN+SOC single point with band energies (12 atoms, 48 k-points, bands at 13 k-points): 39 s on 4 vCPUs (Intel Xeon 6975P-C).", "Together these used 13 vCPU-minutes."]}}